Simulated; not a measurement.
{"formula": "Mg2Pd3", "space_group": "P4/mmm", "property": "electric field gradients and quadrupole couplings", "method": {"name": "r²SCAN", "program": "our DFT code", "known_error": "In our tests on 74 crystals, 83 quadrupole couplings of various elements lay typically 10% from the measured ones, and within 25% four times in five, though small ones can be far off."}, "notes": ["The gradients are for atoms at rest. Vzz is the tensor's principal value of largest size. A coupling is the size of eQVzz/h, for the isotope's tabulated quadrupole moment Q (Stone, IAEA, INDC(NDS)-0833, 2021). A site's number counts its element's sites in the structure's order.", "At Pd1, Pd2, Pd3 and Pd4, a coarser mesh of k-points may change the gradient by up to a quarter, or by 0.04 × 10²¹ V/m² where it is small."], "caution": "Some of these results are doubtful; see the notes after them.", "values": {"sites": {"Mg1": {"Vzz_1e21_V_per_m2": 0.17, "asymmetry": 0.0, "Vzz_axis": "along c (towards a neighbouring Pd)", "isotope": "25Mg", "quadrupole_coupling_size_MHz": 0.811, "highest_NQR_line_MHz": 0.243}, "Mg2": {"Vzz_1e21_V_per_m2": 0.24, "asymmetry": 0.0, "Vzz_axis": "along c", "isotope": "25Mg", "quadrupole_coupling_size_MHz": 1.14, "highest_NQR_line_MHz": 0.343}, "Pd1": {"Vzz_1e21_V_per_m2": 0.59, "asymmetry": 0.0, "isotope": "105Pd", "quadrupole_coupling_size_MHz": 9.46, "highest_NQR_line_MHz": 2.84}, "Pd2": {"Vzz_1e21_V_per_m2": -1.87, "asymmetry": 0.0, "isotope": "105Pd", "quadrupole_coupling_size_MHz": 29.9, "highest_NQR_line_MHz": 8.96}, "Pd3": {"Vzz_1e21_V_per_m2": 1.17, "asymmetry": 0.0, "isotope": "105Pd", "quadrupole_coupling_size_MHz": 18.7, "highest_NQR_line_MHz": 5.61}, "Pd4": {"Vzz_1e21_V_per_m2": -2.66, "asymmetry": 0.0, "isotope": "105Pd", "quadrupole_coupling_size_MHz": 42.4, "highest_NQR_line_MHz": 12.7}}}, "structure": {"cell": {"a": 3.187, "c": 15.287}, "sites": [["Mg", "2g", 0, 0, 0.1935], ["Mg", "2g", 0, 0, 0.3989], ["Pd", "1a", 0, 0, 0], ["Pd", "1d", 0.5, 0.5, 0.5], ["Pd", "2h", 0.5, 0.5, 0.1026], ["Pd", "2h", 0.5, 0.5, 0.2988]], "relaxed_in": "r²SCAN", "starting_structure": "a calculated one from the Alexandria database"}, "ground_state": {"method": "r²SCAN", "program": "our DFT code", "energy_above_hull_meV_per_atom": 57, "magnetic_order": "none"}, "notes_on_the_results": {"notes": ["The gradient at Pd1, Pd2, Pd3 and Pd4 is what is left of large parts that cancel. In our repeats of gradients over 0.3 × 10²¹ V/m² that passed our other checks, our DFT code's and VASP's sizes differed by over a quarter at 3 of 36 sites of Pd and 12 of 55 of Pt.", "The remaining notes are on the crystal's structure and ground state.", "The crystal lies 57 meV per atom above another structure of this formula, one built by analogy with a form of Mg₄PdAu₅, in space group C2/m."]}, "run_times": {"this_property": ["Our DFT code, r²SCAN single point with electric field gradients (10 atoms, 2,592 k-points): 46 s on 16 vCPUs (Intel Xeon).", "Our DFT code, r²SCAN single point with electric field gradients (10 atoms, 1,176 k-points): 47 s on 4 vCPUs (Intel Xeon).", "Together these used 15 vCPU-minutes."]}}